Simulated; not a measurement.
{"formula": "Tl2BaMnCl6", "space_group": "P2_1/c", "property": "orbital make-up of the electronic states", "method": {"name": "r²SCAN+U+rVV10 (U = 1.7 eV on Mn), with Löwdin's projections of the states", "program": "our DFT code", "known_error": "In our tests on eleven compounds of Cr to Ni, VASP's U, which acts on other orbitals than our DFT code's, gave the d states 1 to 9 points more of the valence edge, in one made the lowest empty state another band's, and moved the d states' centre up by up to 0.4 eV and the anion's p down by up to 0.6 in the five where those were compared, while another choice of orbitals often changes a share by 10 to 60% of itself."}, "notes": ["Our DFT code projects the states on free atoms' orbitals, made orthogonal by Löwdin's method, and our own script averages over energy, so counts and shares are approximate.", "A shell's centre is the mean energy of the middle 80% of its filled states, over all its element's atoms, and its marks are the means around their 10% and 90% points. Its count includes its share of the bonds, so a formally empty shell has one too.", "The U lowers the filled states of the shell that it acts on and raises the empty ones, so these figures depend on its size.", "The shares of the highest filled and the lowest empty state are means over any states that are degenerate with them. Those within 0.3 eV can differ, since a flatter band nearby can outweigh that state.", "The rest of the states lies in shells that aren't named, such as most elements' outer s, or in no orbital, as between the atoms. Most metals' empty p shells aren't projected on, so their neighbours' counts and shares take in part of that weight.", "The empty d shell of Ba is projected on for the shares, and not for the counts.", "The d shell of Ba is wide enough to take in part of the neighbours' states, so its weight in the filled states can be too high.", "These states are calculated without spin–orbit coupling, which would split Ba 5p and Tl 6p.", "The remaining notes are on the crystal's structure and ground state.", "In our tests on five chlorides and bromides, the gap in r²SCAN with a U was up to 1.5 eV too narrow.", "With spin–orbit coupling a gap in r²SCAN+U+rVV10 is usually too narrow, so it needn't be nearer the real one than the gap without.", "r²SCAN+U+rVV10 can choose the wrong magnetic order, or give one to a crystal that really has none."], "caution": "The crystal's structure or ground state is in some doubt; see the notes after the results.", "structure": {"cell": {"a": 7.018, "b": 7.905, "c": 12.819, "beta": 124.51}, "sites": [["Tl", "4e", 0.2787, 0.0805, 0.7456], ["Ba", "2a", 0, 0, 0], ["Mn", "2d", 0.5, 0, 0.5], ["Cl", "4e", 0.158, 0.0392, 0.2723], ["Cl", "4e", 0.2384, 0.6621, 0.0431], ["Cl", "4e", 0.4059, 0.218, 0.0591]], "relaxed_in": "r²SCAN+U+rVV10 (U = 1.7 eV on Mn)", "starting_structure": "a calculated one from the Alexandria database"}, "values": {"filled_shells": {"Tl 6s": {"electrons_per_atom": 2.0, "centre_eV": -3.16, "lower_mark_eV": -4.5, "upper_mark_eV": -0.5}, "Tl 6p": {"electrons_per_atom": 0.8, "centre_eV": null, "lower_mark_eV": null, "upper_mark_eV": -1.4}, "Ba 5p": {"electrons_per_atom": 6.0, "centre_eV": -11.38, "lower_mark_eV": -12.0, "upper_mark_eV": -11.1}, "Mn 3d": {"electrons_per_atom": 5.2, "centre_eV": -2.65, "lower_mark_eV": -3.8, "upper_mark_eV": -0.5}, "Cl 3p": {"electrons_per_atom": 5.6, "centre_eV": -2.0, "lower_mark_eV": -3.6, "upper_mark_eV": -0.8}}, "shares_within_0.3_eV_of_the_valence_band_top_percent": {"Cl 3p": 59, "Mn 3d": 29, "Tl 6s": 8, "Ba 5d": 1, "Tl 6p": 1, "the rest": 2}, "shares_within_0.3_eV_of_the_conduction_band_bottom_percent": {"Tl 6p": 54, "Ba 5d": 17, "Mn 3d": 13, "Cl 3p": 5, "Tl 6s": 1, "the rest": 12}, "shares_of_the_highest_filled_state_percent": {"Cl 3p": 61, "Mn 3d": 23, "Tl 6s": 14, "the rest": 2}, "shares_of_the_lowest_empty_state_percent": {"Tl 6p": 52, "Mn 3d": 20, "Ba 5d": 12, "Cl 3p": 2, "the rest": 15}, "other_spins_edge_below_the_valence_band_top_eV": 0.34, "other_spins_edge_above_the_conduction_band_bottom_eV": 0.11, "top_and_bottom_have_opposite_spins": true}, "ground_state": {"method": "r²SCAN+U+rVV10", "program": "our DFT code", "energy_above_hull_meV_per_atom": 66, "magnetic_order": "ferromagnetic", "kind_of_order_is_decided_in_this_method": false}, "notes_on_the_results": {"notes": ["Part of Tl 6p lies far down, among the s bands, which pull its lower mark down to −14.4 eV, and can pull its centre too, which comes out at −4.64 eV, so neither is given as a value.", "Energies are from the valence-band top, and states are counted down to −12 eV, or −17 for Tl 6s, Tl 6p, Ba 5p and Cl 3p. A shell may have gaps between its marks, so its centre is a mean and needn't be a level. Weight in a distant band can pull a mark far out, and the centre too.", "The highest energy at which Ba 5p holds most of the states is −11.26 eV, and the next band begins 1.50 eV above that.", "The remaining notes are on the crystal's structure and ground state.", "The magnetic order is undecided, since the lowest states are too close to rank with confidence. The spins lie 7.0 Å or more apart and hardly couple, so they would be paramagnetic at all but the lowest temperatures.", "The gap depends on the order: in r²SCAN+U+rVV10 and on the same k-points, another state, with opposed spins and no net moment, has a gap that is 0.22 eV wider."]}, "run_times": {"this_property": ["Our DFT code, r²SCAN+U+rVV10 single point with density of states, 2 runs (20 atoms, 48 k-points, 336-point k-mesh for the density of states, spin-polarised): 2.6 to 3.9 min each on 16 vCPUs (Intel Xeon).", "Of these, the runs added for the analysis of the shells (methods run: r²SCAN+U+rVV10) used 62 vCPU-minutes.", "Of these, the runs added for the analysis of the band edges (methods run: r²SCAN+U+rVV10) used 41 vCPU-minutes.", "A calculation may also rest on runs that weren't added for it."]}}